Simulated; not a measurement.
{"formula": "Rh2TaSn", "space_group": "I4/mmm", "property": "magnetic moments under pressure", "method": {"name": "r²SCAN, from cells of slightly less and more volume with the shape and atoms relaxed, at 0 K", "program": "dft", "known_error": "In our tests of r²SCAN on three strongly magnetic metals, the net moment's fall with pressure was within 12% of the measured one in two of them, but three times too small in YFe₂, and in 29 crystals whose d ln m/d ln V was 1 or more, another meta-GGA found no magnetic order in half, and typically differed by a factor of two in the rest."}, "notes": ["The values leave out spin–orbit coupling."], "caution": "The crystal's structure or ground state is in some doubt; see the notes after the results.", "structure": {"cell": {"a": 4.117, "c": 7.584}, "sites": [["Rh", "4d", 0, 0.5, 0.25], ["Ta", "2a", 0, 0, 0], ["Sn", "2b", 0, 0, 0.5]], "relaxed_in": "r²SCAN", "starting_structure": "a calculated one from the Alexandria database"}, "values": {"log_moment_slope_with_log_volume": 7.77, "hydrostatic_bulk_modulus_GPa": 220}, "ground_state": {"method": "r²SCAN", "program": "dft", "energy_above_hull_meV_per_atom": 80, "magnetic_order": "ferromagnetic", "kind_of_order_is_decided_in_this_method": false}, "notes_on_the_results": {"notes": ["With 2% less and more volume (steps of 0.02 in ln V), and the shape and atoms relaxed, in the same magnetic order, the pressure changes by +4.62 and −4.20 GPa, which is a bulk modulus of 220 GPa. Each 1% of volume changes a by 0.39% and c by 0.22%.", "The integral of the spin density's size, which is 0.13 μB per atom, changes by −16.47% when squeezed and by +14.60% when stretched, so d ln m/d ln V is 7.77. The net moment changes by −0.074 and +0.064 μB per formula unit.", "The remaining notes are on the crystal's structure and ground state.", "The magnetic order is undecided, since the lowest states are too close to rank with confidence. DFT often gives a metal weak moments that the real one lacks, so this one's may not be real."]}, "run_times": {"this_property": ["r²SCAN relaxation in a fixed cell, 5 runs (4 atoms, 3,456 k-points, spin-polarised, 1 step): 7 to 9 s each on 16 vCPUs (AMD EPYC), summing to 40 s."]}}